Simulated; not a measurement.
{"formula": "Ca2La2Sb2N", "space_group": "I4/mmm", "property": "plasma frequency and Fermi velocity", "method": {"name": "r²SCAN+rVV10", "program": "The DFT code and BoltzTraP2 26.3.1", "known_error": "In our tests on 28 metals, its plasma frequencies missed the measured ones by 13% in the median and were mostly too high, most of all in the magnets Fe and FeSn, at 1.7 and 2.6 times the measured."}, "notes": ["BoltzTraP2 interpolated the bands from 108 irreducible k-points. The sums over the Fermi surface are at 300 K, without spin–orbit coupling. The plasma frequency is Drude's, unscreened. All electrons are taken to have one mean free path λ, which isn't calculated. Correlations that make electrons heavier are left out."], "structure": {"cell": {"a": 4.782, "c": 16.461}, "sites": [["Ca", "4c", 0, 0.5, 0], ["La", "4e", 0, 0, 0.1576], ["Sb", "4e", 0, 0, 0.3615], ["N", "2a", 0, 0, 0]], "relaxed_in": "r²SCAN+rVV10", "starting_structure": "a calculated one from the Alexandria database"}, "values": {"plasma_frequency_eV": 2.68, "rms_fermi_velocity_1e5_m_per_s": 3.94, "resistivity_times_mean_free_path_1e-16_ohm_m2": 28.8, "lowest_plasma_frequency_eV": 1.66, "highest_plasma_frequency_eV": 3.07, "resistivity_times_mean_free_path_along_best_axis_1e-16_ohm_m2": 22.9, "resistivity_times_mean_free_path_along_worst_axis_1e-16_ohm_m2": 59.2}, "ground_state": {"method": "r²SCAN+rVV10", "program": "dft", "energy_above_hull_meV_per_atom": 0, "magnetic_order": "none"}, "notes_on_the_results": {"notes": ["The plasma frequency is 3.07 eV in the ab plane and 1.66 along c, with a root mean square of 2.68. On their own k-mesh, these sums have 0.48 states per eV and atom at the Fermi level.", "The resistivity times λ is 22.9 × 10⁻¹⁶ Ω m² in the ab plane and 59.2 along c, with a harmonic mean of 28.8."]}, "run_times": {"this_property": ["r²SCAN+rVV10 single point with band energies (7 atoms, 243 k-points, bands at 46 k-points): 11 s on 4 vCPUs (AMD EPYC).", "r²SCAN+rVV10 single point with band energies, 2 runs (7 atoms, 243 k-points): 9 s (bands at 108 k-points) and 15 s (bands at 320 k-points) on 16 vCPUs (AMD EPYC).", "BoltzTraP2, band interpolation and Boltzmann transport, 2 runs (7 atoms, 4 bands): 2 s (46 irreducible k-points) and 2 s (108 irreducible k-points) on 4 vCPUs (AMD EPYC).", "Together these used 7.4 vCPU-minutes."]}}